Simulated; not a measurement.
{"formula": "SrZnOSe", "space_group": "P6_3mc", "property": "lattice thermal conductivity", "of": {"temperature_K": 600}, "method": {"name": "the phonons' Boltzmann equation with three-phonon, four-phonon and isotope scattering, and wave-like tunnelling between branches, on forces from r²SCAN", "program": "The DFT code, phono3py 4.13 and FourPhonon 1.3, with our own scripts for the force constants", "known_error": "In our tests near 300 K, some in PBEsol, crystals that were too anharmonic for this method or had imaginary modes came out at 0.3 to 4 times the measured value."}, "notes": ["The crystal is taken as perfectly ordered, and any mixing of its elements on one kind of site, as in a solid solution, would usually lower the conductivity, and greatly if their masses differ widely.", "Wavevectors q are in the reciprocal axes of the conventional cell.", "The remaining notes are on the crystal's structure and ground state.", "The gap in r²SCAN is typically 20 to 30% too narrow, by our tests."], "caution": "Some of these results are doubtful; see the notes after them.", "values": {"conductivity_W_per_m_K": null}, "structure": {"cell": {"a": 4.019, "c": 11.812}, "sites": [["Sr", "2b", "1/3", "2/3", 0], ["Zn", "2a", 0, 0, 0.2188], ["O", "2a", 0, 0, 0.059], ["Se", "2b", "1/3", "2/3", 0.298]], "relaxed_in": "r²SCAN", "starting_structure": "a calculated one, made by putting other elements into a structure from the Materials Project or the Crystallography Open Database and relaxing it with the learned potential PET-OMat"}, "ground_state": {"method": "r²SCAN", "program": "dft", "energy_above_hull_meV_per_atom": 0, "magnetic_order": "none"}, "notes_on_the_results": {"notes": ["The conductivity isn't settled, since in displacements as large as thermal motion's at 600 K the cubic forces are 31.5% of the harmonic ones, and we trust force constants of the lattice at rest only up to 30%. Its phonons' widths are on average 3.5% of their frequencies. The fitted force constants give no imaginary phonon.", "The solution itself came to 2.29 W/(m K), as a mean over directions. That and the figures below may be far off, and count as no values. In our tests, crystals that were too anharmonic mostly came out at 0.4 to 0.9 times their measured conductivities, but CuI at 4 times. The force constants were fitted to the forces in 108 randomly displaced supercells, with Born charges found by perturbation theory with r²SCAN.", "By direction, the solution came to 2.66 W/(m K) in the plane of a and b, and 1.55 along c.", "The heat capacity is 1.95 MJ/(m³ K). In displacements as large as classical thermal motion's, the cubic forces are 31% of the harmonic ones. The strongest bonds set that figure, which says little of a loosely held atom. Over all the modes, most of which carry little heat, the phonons' widths are on average 3.5% of their frequencies, and would be 2.1% without four-phonon scattering. Four-phonon collisions make 19% of the scattering of those that carry the heat.", "Half of the heat is carried by phonons below 63 cm⁻¹, and nine tenths below 145, in a spectrum that reaches 603 and whose widest gap runs from 398 to 519. Half is carried by free paths of over 8.4 nm, in modes that hold 2.9% of the heat capacity. Half is carried by phonons that are faster than 2.1 km/s, and half by those that live longer than 4.0 ps. These medians follow whichever modes still carry the heat, so more scattering can raise them.", "By frequency, in steps of 50 cm⁻¹ from zero, the shares of the heat are 39, 35, 17, 3, 0, 0 and 0%, with 5% above 350. By branch, counted from the lowest at each wavevector, the first 6 carry 19, 16, 19, 6, 8 and 4%, and the other 18 together 29%.", "These are the 8 modes with the largest shares of the heat on this mesh of 1,445 wavevectors, each with its number of equivalent wavevectors, its frequency, speed and lifetime, and their joint share: branch 3 at q = (1/17, 0, 0), ×6, 27 cm⁻¹, 4.7 km/s, 26 ps, 4.8%; branch 1 at q = (1/17, 0, 0), ×6, 14 cm⁻¹, 2.4 km/s, 68 ps, 3.2%; branch 1 at q = (1/17, 0, 1/5), ×12, 19 cm⁻¹, 2.4 km/s, 34 ps, 3.0%; branch 3 at q = (1/17, 0, 1/5), ×12, 36 cm⁻¹, 4.4 km/s, 8.0 ps, 2.4%; branch 2 at q = (1/17, 0, 1/5), ×12, 20 cm⁻¹, 2.4 km/s, 17 ps, 1.5%; branch 3 at q = (1/17, 1/17, 0), ×6, 45 cm⁻¹, 4.3 km/s, 12 ps, 1.4%; branch 3 at q = (1/17, 1/17, 1/5), ×12, 51 cm⁻¹, 4.2 km/s, 5.8 ps, 1.3%; branch 2 at q = (1/17, 0, 0), ×6, 14 cm⁻¹, 2.5 km/s, 23 ps, 1.3%. The modes nearest Γ also stand for the longer waves that the mesh misses, so their shares, and those of the lowest frequencies, depend on the mesh. The four-phonon rates are sampled at random, so the lifetime and share of a mode that is scattered mostly that way can be far off.", "It would be 28% higher without four-phonon scattering, 1% higher with one isotope of each element, and 4% lower by relaxation times, which treat every collision as resisting the flow. Tunnelling between modes gives 6% of it, or 0.13 W/(m K), which is left out of the shares of the heat above. Our own correction for the longest sound waves, which phono3py's mesh samples poorly, gives 8% of the conductivity. In grains of 100 nm, whose walls scatter every phonon, it is 1.92 W/(m K), or 84% as much. That includes 0.13 W/(m K) of tunnelling, which was calculated again with the walls' scattering added to the modes' widths. Of the heat in those grains, tunnelling aside, half is carried below 70 cm⁻¹ and nine tenths below 151, and the lowest three branches carry 47%. With tunnelling, the conductivity within such a grain is 2.25 W/(m K) along a, 2.25 along b and 1.26 along c. Tunnelling isn't calculated again for the mean values without four-phonon scattering and with one isotope of each element, but is held at 0.13 W/(m K).", "By the fitted force constants, the lowest optical mode at Γ is 54 cm⁻¹, moving the atoms mostly perpendicular to c, with 36% of its kinetic energy on Zn, 34% on Se and 26% on Sr; and the lowest mode of the waves that double the cell, at A, is 34 cm⁻¹, moving the atoms mostly perpendicular to c, with 34% of its kinetic energy on Sr, 32% on Se and 28% on Zn. Under 40 cm⁻¹ the fit can be off by tens of cm⁻¹, and can hide a weak instability. A mode can be low because its atoms are heavy, so these shares needn't show which atom is held most loosely.", "A separate calculation of its harmonic spectrum, by frozen waves, found no imaginary mode at its own wavevectors."]}, "run_times": {"this_property": ["Drawing of randomly displaced supercells: 1 s on 4 vCPUs (AMD EPYC).", "r²SCAN single point, 110 runs: from 8 s (24 atoms, 4 k-points) to 22 s (24 atoms, 18 k-points) on 4 vCPUs (AMD EPYC), summing to 26 min.", "r²SCAN single point, 2 runs (40 atoms, 10 k-points): 11 to 12 s each on 16 vCPUs (AMD EPYC).", "r²SCAN DFPT permittivity and Born charges with their ground state (8 atoms, 147 k-points, further k-points of its own for the field's response): 23 s on 16 vCPUs (AMD EPYC).", "phono3py and FourPhonon, phonon Boltzmann transport with three-phonon scattering and randomly sampled four-phonon processes, after a fit of force constants to given forces (8 atoms, 1,445 three-phonon q-points): 3.6 min on 16 vCPUs (AMD EPYC).", "Together these used 2.9 vCPU-hours."]}}